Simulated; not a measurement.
{"material": "amorphous La₀.₇Sr₀.₃O₁.₃₅ on GaN", "family": "amorphous insulators on GaN and silicon carbide", "design": {"channel": "GaN", "host": "La", "guest": "Sr", "share": 0.3, "nitrogen": 0}, "what": "one periodic stack of amorphous La₀.₇Sr₀.₃O₁.₃₅ and GaN(0001), with two interfaces", "formula": "Ga120La28Sr12H18N120O63", "method": "Quenched from the melt with the learned potential PET-MAD, and partly relaxed in r²SCAN with the channel's inner planes held. The barriers use this stack's line-up, HSE06 edges for the channel, and dielectric-dependent PBE0 edges for the vibrating glass. The channel is two mirrored halves, whose backs are capped with hydrogen and face each other across a gap.", "check_against_measurements": {"summary": "Barriers for holes were compared with 18 photoemission values from three groups, mostly of simple oxides on GaN. A change of insulator within one group's values was 0.63 eV off, against 1.03 eV for predicting no change, but among the metal oxides alone it was hardly better than predicting no change. Barriers for electrons failed the same check (1.6 eV off, no better than no change), and oxynitrides, the interface's own dipole and the other properties are unchecked.", "properties": {"barrier for holes": {"bar": "missed, with an error in a change of 0.63 eV, where 0.5 was allowed and predicting no change gives 1.03", "least_change_taken_as_resolved": "0.65 eV"}}, "failed": {"barrier for electrons": "an error in a change of 1.63 eV, against a bar of 0.50 and 1.60 for predicting no change"}}, "known_limit": "Against 12 measured cases on GaN and SiC, ten of this method's conduction edges were within about 0.8 eV, as often high as low. MgO's was about 3 eV too low, and that of an oxide of Al and Ti 1.5 eV too high. So a change in the barrier for electrons between insulators was no better than predicting none.", "caveats": ["By our own rule, a cell is partly crystallised if its cations' strongest Bragg peak is over half a perfect crystal's. Glassy ones have 0.15 to 0.4 of it, and some lie between.", "The hybrid's gaps of these glasses can miss those of real films by about 2 eV either way. Silica's is 9.9 eV against a measured 8.9 (Afanas'ev and Stesmans, 2000), and MgO's barriers on GaN are 2.3 eV for holes and 0.1 for electrons, against a measured 1.2 and 2.8 (Supardan and colleagues, 2019)."], "caution": "Some of these results are doubtful; see the notes after them.", "against_photoemission": "This very pair wasn't compared. In the check's La₂O₃ on GaN, the barrier for holes is 0.97 eV below one group's measured value. This design may miss by another amount.", "quench_ps": 13.8, "partly_crystallised": false, "strongest_bragg_peak_of_the_cations": 0.304, "barriers_ev": {"electrons": 1.526, "holes": 0.079}, "r2scan_gap_at_one_k_point_ev": 1.8, "largest_force_left_ev_angstrom": 0.14, "structure_from_learned_potential": {"lattice_angstrom": [[9.567, 5.524, 0.0], [-9.567, 5.524, 0.0], [0.0, 0.0, 48.758]], "sites_fractional": [["Ga", 0.0057, 0.5093, 0.5667], ["Ga", 0.179, 0.8376, 0.5807], ["Ga", 0.0033, 0.0035, 0.5699], ["Ga", 0.1494, 0.3163, 0.573], ["Ga", 0.3407, 0.6617, 0.578], ["Ga", 0.333, 0.1651, 0.5751], ["Ga", 0.5001, 0.4902, 0.5779], ["Ga", 0.6699, 0.8419, 0.5759], ["Ga", 0.5079, 0.0095, 0.5769], ["Ga", 0.6814, 0.335, 0.576], ["Ga", 0.8377, 0.6692, 0.5788], ["Ga", 0.8544, 0.1725, 0.5734], ["N", 0.1773, 0.6726, 0.5636], ["N", 0.3365, 0.0001, 0.5629], ["N", 0.1691, 0.165, 0.5597], ["N", 0.3284, 0.4867, 0.5643], ["N", 0.5007, 0.8353, 0.5634], ["N", 0.5085, 0.3299, 0.5632], ["N", 0.6668, 0.6674, 0.5651], ["N", 0.8363, 0.9995, 0.5603], ["N", 0.6817, 0.1684, 0.5627], ["N", 0.838, 0.5084, 0.5616], ["N", 0.007, 0.8348, 0.5651], ["N", 0.0032, 0.3437, 0.5588], ["Ga", 0.1715, 0.6709, 0.5221], ["Ga", 0.3337, 0.9997, 0.5229], ["Ga", 0.1683, 0.167, 0.5203], ["Ga", 0.3335, 0.4988, 0.523], ["Ga", 0.5002, 0.8342, 0.523], ["Ga", 0.5009, 0.333, 0.5228], ["Ga", 0.6665, 0.6666, 0.5236], ["Ga", 0.8322, 0.9991, 0.5206], ["Ga", 0.6676, 0.1664, 0.5224], ["Ga", 0.8312, 0.5007, 0.5212], ["Ga", 0.0012, 0.8317, 0.5229], ["Ga", 0.0, 0.3332, 0.5194], ["N", 0.0, 0.5, 0.5091], ["N", 0.1667, 0.8333, 0.5091], ["N", 0.0, 0.0, 0.5091], ["N", 0.1667, 0.3333, 0.5091], ["N", 0.3333, 0.6667, 0.5091], ["N", 0.3333, 0.1667, 0.5091], ["N", 0.5, 0.5, 0.5091], ["N", 0.6667, 0.8333, 0.5091], ["N", 0.5, 0.0, 0.5091], ["N", 0.6667, 0.3333, 0.5091], ["N", 0.8333, 0.6667, 0.5091], ["N", 0.8333, 0.1667, 0.5091], ["Ga", 0.0, 0.5, 0.4689], ["Ga", 0.1667, 0.8333, 0.4689], ["Ga", 0.0, 0.0, 0.4689], ["Ga", 0.1667, 0.3333, 0.4689], ["Ga", 0.3333, 0.6667, 0.4689], ["Ga", 0.3333, 0.1667, 0.4689], ["Ga", 0.5, 0.5, 0.4689], ["Ga", 0.6667, 0.8333, 0.4689], ["Ga", 0.5, 0.0, 0.4689], ["Ga", 0.6667, 0.3333, 0.4689], ["Ga", 0.8333, 0.6667, 0.4689], ["Ga", 0.8333, 0.1667, 0.4689], ["N", 0.1667, 0.6667, 0.4558], ["N", 0.3333, 1.0, 0.4558], ["N", 0.1667, 0.1667, 0.4558], ["N", 0.3333, 0.5, 0.4558], ["N", 0.5, 0.8333, 0.4558], ["N", 0.5, 0.3333, 0.4558], ["N", 0.6667, 0.6667, 0.4558], ["N", 0.8333, 1.0, 0.4558], ["N", 0.6667, 0.1667, 0.4558], ["N", 0.8333, 0.5, 0.4558], ["N", 0.0, 0.8333, 0.4558], ["N", 1.0, 0.3333, 0.4558], ["Ga", 0.1667, 0.6667, 0.4156], ["Ga", 0.3333, 1.0, 0.4156], ["Ga", 0.1667, 0.1667, 0.4156], ["Ga", 0.3333, 0.5, 0.4156], ["Ga", 0.5, 0.8333, 0.4156], ["Ga", 0.5, 0.3333, 0.4156], ["Ga", 0.6667, 0.6667, 0.4156], ["Ga", 0.8333, 1.0, 0.4156], ["Ga", 0.6667, 0.1667, 0.4156], ["Ga", 0.8333, 0.5, 0.4156], ["Ga", 0.0, 0.8333, 0.4156], ["Ga", 1.0, 0.3333, 0.4156], ["N", 0.0, 0.5, 0.4025], ["N", 0.1667, 0.8333, 0.4025], ["N", 0.0, 0.0, 0.4025], ["N", 0.1667, 0.3333, 0.4025], ["N", 0.3333, 0.6667, 0.4025], ["N", 0.3333, 0.1667, 0.4025], ["N", 0.5, 0.5, 0.4025], ["N", 0.6667, 0.8333, 0.4025], ["N", 0.5, 0.0, 0.4025], ["N", 0.6667, 0.3333, 0.4025], ["N", 0.8333, 0.6667, 0.4025], ["N", 0.8333, 0.1667, 0.4025], ["Ga", 0.0, 0.5, 0.3624], ["Ga", 0.1667, 0.8333, 0.3624], ["Ga", 0.0, 0.0, 0.3624], ["Ga", 0.1667, 0.3333, 0.3624], ["Ga", 0.3333, 0.6667, 0.3624], ["Ga", 0.3333, 0.1667, 0.3624], ["Ga", 0.5, 0.5, 0.3624], ["Ga", 0.6667, 0.8333, 0.3624], ["Ga", 0.5, 0.0, 0.3624], ["Ga", 0.6667, 0.3333, 0.3624], ["Ga", 0.8333, 0.6667, 0.3624], ["Ga", 0.8333, 0.1667, 0.3624], ["N", 0.1667, 0.6667, 0.3492], ["N", 0.3333, 1.0, 0.3492], ["N", 0.1667, 0.1667, 0.3492], ["N", 0.3333, 0.5, 0.3492], ["N", 0.5, 0.8333, 0.3492], ["N", 0.5, 0.3333, 0.3492], ["N", 0.6667, 0.6667, 0.3492], ["N", 0.8333, 1.0, 0.3492], ["N", 0.6667, 0.1667, 0.3492], ["N", 0.8333, 0.5, 0.3492], ["N", 0.0, 0.8333, 0.3492], ["N", 1.0, 0.3333, 0.3492], ["H", 0.3333, 1.0, 0.3283], ["H", 0.1667, 0.1667, 0.3283], ["H", 0.3333, 0.5, 0.3283], ["H", 0.5, 0.8333, 0.3283], ["H", 0.6667, 0.6667, 0.3283], ["H", 0.6667, 0.1667, 0.3283], ["H", 0.8333, 0.5, 0.3283], ["H", 0.0, 0.8333, 0.3283], ["H", 1.0, 0.3333, 0.3283], ["Ga", 0.9845, 0.4943, 0.9979], ["Ga", 0.1639, 0.8308, 0.0126], ["Ga", 0.0194, 0.0024, 0.0012], ["Ga", 0.1718, 0.3371, 0.001], ["Ga", 0.3237, 0.6647, 0.9983], ["Ga", 0.3079, 0.1481, 0.0039], ["Ga", 0.4983, 0.4976, 0.9981], ["Ga", 0.6615, 0.83, 0.9967], ["Ga", 0.5028, 0.9978, 0.0092], ["Ga", 0.6479, 0.3186, 0.9958], ["Ga", 0.828, 0.67, 0.9978], ["Ga", 0.8376, 0.1632, 0.9958], ["N", 0.1559, 0.6586, 0.0139], ["N", 0.3353, 0.9971, 0.0158], ["N", 0.1606, 0.1725, 0.0174], ["N", 0.3363, 0.5065, 0.0129], ["N", 0.4958, 0.8277, 0.0134], ["N", 0.4847, 0.3204, 0.0117], ["N", 0.6623, 0.6666, 0.0122], ["N", 0.8385, 0.9953, 0.0097], ["N", 0.6706, 0.1657, 0.0121], ["N", 0.8157, 0.4927, 0.0108], ["N", 0.9955, 0.8286, 0.0155], ["N", 0.9976, 0.3335, 0.0112], ["Ga", 0.1655, 0.6608, 0.0544], ["Ga", 0.3351, 0.0024, 0.0566], ["Ga", 0.1654, 0.168, 0.0557], ["Ga", 0.3346, 0.5004, 0.0528], ["Ga", 0.4999, 0.8292, 0.0539], ["Ga", 0.4996, 0.3335, 0.0524], ["Ga", 0.6659, 0.6666, 0.0523], ["Ga", 0.8336, 0.9996, 0.0516], ["Ga", 0.6714, 0.1709, 0.0534], ["Ga", 0.8308, 0.4995, 0.0517], ["Ga", 0.9949, 0.8324, 0.0553], ["Ga", 0.9998, 0.333, 0.0521], ["N", 0.0, 0.5, 0.0664], ["N", 0.1667, 0.8333, 0.0664], ["N", 0.0, 0.0, 0.0664], ["N", 0.1667, 0.3333, 0.0664], ["N", 0.3333, 0.6667, 0.0664], ["N", 0.3333, 0.1667, 0.0664], ["N", 0.5, 0.5, 0.0664], ["N", 0.6667, 0.8333, 0.0664], ["N", 0.5, 0.0, 0.0664], ["N", 0.6667, 0.3333, 0.0664], ["N", 0.8333, 0.6667, 0.0664], ["N", 0.8333, 0.1667, 0.0664], ["Ga", 0.0, 0.5, 0.1065], ["Ga", 0.1667, 0.8333, 0.1065], ["Ga", 0.0, 0.0, 0.1065], ["Ga", 0.1667, 0.3333, 0.1065], ["Ga", 0.3333, 0.6667, 0.1065], ["Ga", 0.3333, 0.1667, 0.1065], ["Ga", 0.5, 0.5, 0.1065], ["Ga", 0.6667, 0.8333, 0.1065], ["Ga", 0.5, 0.0, 0.1065], ["Ga", 0.6667, 0.3333, 0.1065], ["Ga", 0.8333, 0.6667, 0.1065], ["Ga", 0.8333, 0.1667, 0.1065], ["N", 0.1667, 0.6667, 0.1197], ["N", 0.3333, 1.0, 0.1197], ["N", 0.1667, 0.1667, 0.1197], ["N", 0.3333, 0.5, 0.1197], ["N", 0.5, 0.8333, 0.1197], ["N", 0.5, 0.3333, 0.1197], ["N", 0.6667, 0.6667, 0.1197], ["N", 0.8333, 1.0, 0.1197], ["N", 0.6667, 0.1667, 0.1197], ["N", 0.8333, 0.5, 0.1197], ["N", 0.0, 0.8333, 0.1197], ["N", 1.0, 0.3333, 0.1197], ["Ga", 0.1667, 0.6667, 0.1598], ["Ga", 0.3333, 1.0, 0.1598], ["Ga", 0.1667, 0.1667, 0.1598], ["Ga", 0.3333, 0.5, 0.1598], ["Ga", 0.5, 0.8333, 0.1598], ["Ga", 0.5, 0.3333, 0.1598], ["Ga", 0.6667, 0.6667, 0.1598], ["Ga", 0.8333, 1.0, 0.1598], ["Ga", 0.6667, 0.1667, 0.1598], ["Ga", 0.8333, 0.5, 0.1598], ["Ga", 0.0, 0.8333, 0.1598], ["Ga", 1.0, 0.3333, 0.1598], ["N", 0.0, 0.5, 0.1729], ["N", 0.1667, 0.8333, 0.1729], ["N", 0.0, 0.0, 0.1729], ["N", 0.1667, 0.3333, 0.1729], ["N", 0.3333, 0.6667, 0.1729], ["N", 0.3333, 0.1667, 0.1729], ["N", 0.5, 0.5, 0.1729], ["N", 0.6667, 0.8333, 0.1729], ["N", 0.5, 0.0, 0.1729], ["N", 0.6667, 0.3333, 0.1729], ["N", 0.8333, 0.6667, 0.1729], ["N", 0.8333, 0.1667, 0.1729], ["Ga", 0.0, 0.5, 0.2131], ["Ga", 0.1667, 0.8333, 0.2131], ["Ga", 0.0, 0.0, 0.2131], ["Ga", 0.1667, 0.3333, 0.2131], ["Ga", 0.3333, 0.6667, 0.2131], ["Ga", 0.3333, 0.1667, 0.2131], ["Ga", 0.5, 0.5, 0.2131], ["Ga", 0.6667, 0.8333, 0.2131], ["Ga", 0.5, 0.0, 0.2131], ["Ga", 0.6667, 0.3333, 0.2131], ["Ga", 0.8333, 0.6667, 0.2131], ["Ga", 0.8333, 0.1667, 0.2131], ["N", 0.1667, 0.6667, 0.2262], ["N", 0.3333, 1.0, 0.2262], ["N", 0.1667, 0.1667, 0.2262], ["N", 0.3333, 0.5, 0.2262], ["N", 0.5, 0.8333, 0.2262], ["N", 0.5, 0.3333, 0.2262], ["N", 0.6667, 0.6667, 0.2262], ["N", 0.8333, 1.0, 0.2262], ["N", 0.6667, 0.1667, 0.2262], ["N", 0.8333, 0.5, 0.2262], ["N", 0.0, 0.8333, 0.2262], ["N", 1.0, 0.3333, 0.2262], ["H", 0.3333, 1.0, 0.2471], ["H", 0.1667, 0.1667, 0.2471], ["H", 0.3333, 0.5, 0.2471], ["H", 0.5, 0.8333, 0.2471], ["H", 0.6667, 0.6667, 0.2471], ["H", 0.6667, 0.1667, 0.2471], ["H", 0.8333, 0.5, 0.2471], ["H", 0.0, 0.8333, 0.2471], ["H", 1.0, 0.3333, 0.2471], ["O", 0.8409, 0.6613, 0.6166], ["O", 0.4224, 0.8089, 0.9078], ["La", 0.5772, 0.8611, 0.8697], ["La", 0.5113, 0.2516, 0.6367], ["O", 0.5402, 0.3341, 0.8161], ["La", 0.4936, 0.4596, 0.8692], ["O", 0.8674, 0.7288, 0.9621], ["O", 0.9514, 0.9692, 0.6575], ["O", 0.8498, 0.3163, 0.8372], ["O", 0.3489, 0.4819, 0.8381], ["O", 0.7164, 0.196, 0.7743], ["Sr", 0.1844, 0.009, 0.6457], ["O", 0.0948, 0.8194, 0.7694], ["O", 0.709, 0.0086, 0.8313], ["La", 0.1474, 0.5326, 0.6958], ["O", 0.0542, 0.1967, 0.8437], ["O", 0.6979, 0.3384, 0.6716], ["O", 0.7284, 0.3513, 0.6125], ["O", 0.3625, 0.6474, 0.6147], ["O", 0.406, 0.006, 0.7843], ["Sr", 0.6965, 0.4872, 0.7103], ["La", 0.4541, 0.6395, 0.9336], ["O", 0.9722, 0.5064, 0.9606], ["La", 0.8938, 0.9447, 0.8292], ["La", 0.2381, 0.8406, 0.8897], ["O", 0.3771, 0.8995, 0.8509], ["O", 0.6526, 0.0841, 0.8906], ["O", 0.519, 0.2404, 0.724], ["La", 0.5809, 0.9427, 0.7788], ["O", 0.0431, 0.4196, 0.892], ["La", 0.0566, 0.3624, 0.9361], ["O", 0.2109, 0.3907, 0.7184], ["O", 0.1967, 0.8297, 0.618], ["O", 0.8387, 0.9379, 0.8795], ["O", 0.0631, 0.6425, 0.8177], ["La", 0.8924, 0.4931, 0.6457], ["La", 0.5995, 0.1135, 0.6975], ["O", 0.2876, 0.2543, 0.7666], ["O", 0.8423, 0.9779, 0.7827], ["Sr", 0.7743, 0.4989, 0.9343], ["La", 0.2059, 0.8857, 0.8159], ["O", 0.7019, 0.6674, 0.6796], ["La", 0.8828, 0.1982, 0.8752], ["La", 0.0181, 0.5807, 0.7718], ["O", 0.5957, 0.2655, 0.9594], ["O", 0.2029, 0.6374, 0.7416], ["La", 0.6634, 0.6852, 0.6351], ["Sr", 0.5516, 0.1592, 0.8495], ["La", 0.1556, 0.1162, 0.8831], ["Sr", 0.1051, 0.7723, 0.9523], ["Sr", 0.134, 0.4878, 0.8422], ["Sr", 0.5864, 0.0439, 0.937], ["La", 0.5469, 0.264, 0.7719], ["La", 0.4114, 0.8485, 0.6411], ["La", 0.3162, 0.2549, 0.7113], ["O", 0.209, 0.329, 0.9647], ["La", 0.8496, 0.7247, 0.8793], ["O", 0.003, 0.7122, 0.91], ["La", 0.3092, 0.5, 0.7599], ["O", 0.0031, 0.2002, 0.6011], ["O", 0.7737, 0.5065, 0.7705], ["O", 0.5045, 0.4723, 0.6158], ["O", 0.2965, 0.1719, 0.6112], ["O", 0.5186, 0.4927, 0.9608], ["O", 0.1711, 0.0322, 0.9751], ["O", 0.3571, 0.671, 0.677], ["O", 0.601, 0.6793, 0.8952], ["O", 0.0211, 0.1599, 0.914], ["La", 0.6964, 0.676, 0.7714], ["O", 0.0256, 0.3882, 0.6563], ["O", 0.968, 0.6225, 0.6894], ["O", 0.0855, 0.8944, 0.8609], ["O", 0.7748, 0.7052, 0.8309], ["O", 0.8342, 0.8088, 0.7346], ["O", 0.2797, 0.0323, 0.9155], ["O", 0.5069, 0.7076, 0.7776], ["O", 0.6305, 0.8399, 0.9597], ["O", 0.349, 0.3717, 0.9083], ["Sr", 0.7899, 0.4943, 0.8268], ["O", 0.101, 0.417, 0.7892], ["La", 0.8481, 0.0824, 0.6425], ["La", 0.2811, 0.271, 0.8159], ["O", 0.1509, 0.0068, 0.7161], ["O", 0.7042, 0.8905, 0.6128], ["O", 0.7096, 0.4782, 0.8804], ["La", 0.8907, 0.2151, 0.8003], ["La", 0.9393, 0.8215, 0.694], ["La", 0.3574, 0.2533, 0.9438], ["O", 0.5317, 0.5306, 0.7387], ["O", 0.8371, 0.1562, 0.9582], ["O", 0.4071, 0.0307, 0.6697], ["O", 0.5162, 0.0479, 0.6135], ["La", 0.049, 0.0022, 0.7601], ["O", 0.113, 0.0292, 0.8062], ["Sr", 0.5673, 0.7584, 0.7062], ["O", 0.3525, 0.208, 0.8574], ["Sr", 0.858, 0.9474, 0.9369], ["Sr", 0.2894, 0.8928, 0.7367], ["Sr", 0.2676, 0.4094, 0.6364], ["O", 0.2969, 0.6767, 0.962], ["O", 0.5324, 0.9382, 0.7314], ["O", 0.3422, 0.2792, 0.6657], ["O", 0.6576, 0.9688, 0.6708]]}, "structure_after_r2scan": {"lattice_angstrom": [[9.567, 5.524, 0.0], [-9.567, 5.524, 0.0], [0.0, 0.0, 48.758]], "sites_fractional": [["Ga", 0.0043, 0.509, 0.5675], ["Ga", 0.177, 0.8418, 0.5808], ["Ga", 0.0026, 0.0168, 0.5738], ["Ga", 0.1557, 0.3192, 0.5731], ["Ga", 0.3381, 0.6655, 0.5774], ["Ga", 0.3332, 0.166, 0.575], ["Ga", 0.5019, 0.4953, 0.5789], ["Ga", 0.6685, 0.8437, 0.5758], ["Ga", 0.5067, 0.0112, 0.5765], ["Ga", 0.6805, 0.3367, 0.5761], ["Ga", 0.8398, 0.6736, 0.5784], ["Ga", 0.8485, 0.1673, 0.5727], ["N", 0.1738, 0.674, 0.5633], ["N", 0.3364, 0.0016, 0.5623], ["N", 0.1712, 0.1677, 0.5594], ["N", 0.3306, 0.4915, 0.5642], ["N", 0.4997, 0.8373, 0.5629], ["N", 0.5087, 0.3337, 0.5635], ["N", 0.6675, 0.6699, 0.5648], ["N", 0.833, 0.9979, 0.5594], ["N", 0.6807, 0.1711, 0.5622], ["N", 0.8381, 0.51, 0.5614], ["N", 0.007, 0.8438, 0.5655], ["N", 0.0036, 0.3424, 0.5604], ["Ga", 0.171, 0.6714, 0.5224], ["Ga", 0.3333, 0.9997, 0.523], ["Ga", 0.1677, 0.1662, 0.5207], ["Ga", 0.334, 0.4991, 0.5233], ["Ga", 0.5004, 0.8347, 0.5231], ["Ga", 0.5008, 0.3335, 0.5233], ["Ga", 0.6667, 0.6671, 0.5239], ["Ga", 0.8326, 0.9985, 0.5207], ["Ga", 0.6674, 0.1666, 0.5225], ["Ga", 0.8314, 0.5013, 0.5215], ["Ga", 0.0018, 0.8349, 0.5241], ["Ga", 0.0003, 0.3333, 0.5203], ["N", 0.0, 0.5, 0.5091], ["N", 0.1667, 0.8333, 0.5091], ["N", 0.0, 0.0, 0.5091], ["N", 0.1667, 0.3333, 0.5091], ["N", 0.3333, 0.6667, 0.5091], ["N", 0.3333, 0.1667, 0.5091], ["N", 0.5, 0.5, 0.5091], ["N", 0.6667, 0.8333, 0.5091], ["N", 0.5, 0.0, 0.5091], ["N", 0.6667, 0.3333, 0.5091], ["N", 0.8333, 0.6667, 0.5091], ["N", 0.8333, 0.1667, 0.5091], ["Ga", 0.0, 0.5, 0.4689], ["Ga", 0.1667, 0.8333, 0.4689], ["Ga", 0.0, 0.0, 0.4689], ["Ga", 0.1667, 0.3333, 0.4689], ["Ga", 0.3333, 0.6667, 0.4689], ["Ga", 0.3333, 0.1667, 0.4689], ["Ga", 0.5, 0.5, 0.4689], ["Ga", 0.6667, 0.8333, 0.4689], ["Ga", 0.5, 0.0, 0.4689], ["Ga", 0.6667, 0.3333, 0.4689], ["Ga", 0.8333, 0.6667, 0.4689], ["Ga", 0.8333, 0.1667, 0.4689], ["N", 0.1667, 0.6667, 0.4558], ["N", 0.3333, 1.0, 0.4558], ["N", 0.1667, 0.1667, 0.4558], ["N", 0.3333, 0.5, 0.4558], ["N", 0.5, 0.8333, 0.4558], ["N", 0.5, 0.3333, 0.4558], ["N", 0.6667, 0.6667, 0.4558], ["N", 0.8333, 1.0, 0.4558], ["N", 0.6667, 0.1667, 0.4558], ["N", 0.8333, 0.5, 0.4558], ["N", 0.0, 0.8333, 0.4558], ["N", 1.0, 0.3333, 0.4558], ["Ga", 0.1667, 0.6667, 0.4156], ["Ga", 0.3333, 1.0, 0.4156], ["Ga", 0.1667, 0.1667, 0.4156], ["Ga", 0.3333, 0.5, 0.4156], ["Ga", 0.5, 0.8333, 0.4156], ["Ga", 0.5, 0.3333, 0.4156], ["Ga", 0.6667, 0.6667, 0.4156], ["Ga", 0.8333, 1.0, 0.4156], ["Ga", 0.6667, 0.1667, 0.4156], ["Ga", 0.8333, 0.5, 0.4156], ["Ga", 0.0, 0.8333, 0.4156], ["Ga", 1.0, 0.3333, 0.4156], ["N", 0.0, 0.5, 0.4025], ["N", 0.1667, 0.8333, 0.4025], ["N", 0.0, 0.0, 0.4025], ["N", 0.1667, 0.3333, 0.4025], ["N", 0.3333, 0.6667, 0.4025], ["N", 0.3333, 0.1667, 0.4025], ["N", 0.5, 0.5, 0.4025], ["N", 0.6667, 0.8333, 0.4025], ["N", 0.5, 0.0, 0.4025], ["N", 0.6667, 0.3333, 0.4025], ["N", 0.8333, 0.6667, 0.4025], ["N", 0.8333, 0.1667, 0.4025], ["Ga", 0.0, 0.5, 0.3624], ["Ga", 0.1667, 0.8333, 0.3624], ["Ga", 0.0, 0.0, 0.3624], ["Ga", 0.1667, 0.3333, 0.3624], ["Ga", 0.3333, 0.6667, 0.3624], ["Ga", 0.3333, 0.1667, 0.3624], ["Ga", 0.5, 0.5, 0.3624], ["Ga", 0.6667, 0.8333, 0.3624], ["Ga", 0.5, 0.0, 0.3624], ["Ga", 0.6667, 0.3333, 0.3624], ["Ga", 0.8333, 0.6667, 0.3624], ["Ga", 0.8333, 0.1667, 0.3624], ["N", 0.1667, 0.6667, 0.3492], ["N", 0.3333, 1.0, 0.3492], ["N", 0.1667, 0.1667, 0.3492], ["N", 0.3333, 0.5, 0.3492], ["N", 0.5, 0.8333, 0.3492], ["N", 0.5, 0.3333, 0.3492], ["N", 0.6667, 0.6667, 0.3492], ["N", 0.8333, 1.0, 0.3492], ["N", 0.6667, 0.1667, 0.3492], ["N", 0.8333, 0.5, 0.3492], ["N", 0.0, 0.8333, 0.3492], ["N", 1.0, 0.3333, 0.3492], ["H", 0.3333, 1.0, 0.3283], ["H", 0.1667, 0.1667, 0.3283], ["H", 0.3333, 0.5, 0.3283], ["H", 0.5, 0.8333, 0.3283], ["H", 0.6667, 0.6667, 0.3283], ["H", 0.6667, 0.1667, 0.3283], ["H", 0.8333, 0.5, 0.3283], ["H", 0.0, 0.8333, 0.3283], ["H", 1.0, 0.3333, 0.3283], ["Ga", 0.9876, 0.4967, 0.9974], ["Ga", 0.165, 0.8442, 0.0079], ["Ga", 0.0169, 0.9981, 0.0022], ["Ga", 0.1692, 0.331, 0.0004], ["Ga", 0.3211, 0.6598, 0.9977], ["Ga", 0.3121, 0.1494, 0.0033], ["Ga", 0.4963, 0.5006, 0.9983], ["Ga", 0.6655, 0.833, 0.9962], ["Ga", 0.5051, 0.9974, 0.0086], ["Ga", 0.6506, 0.3229, 0.9952], ["Ga", 0.8264, 0.6657, 0.9975], ["Ga", 0.8399, 0.1687, 0.9953], ["N", 0.1584, 0.6686, 0.0123], ["N", 0.341, 0.0006, 0.0163], ["N", 0.1623, 0.1685, 0.0172], ["N", 0.3316, 0.502, 0.0132], ["N", 0.4955, 0.8256, 0.0126], ["N", 0.4867, 0.3238, 0.0114], ["N", 0.663, 0.6679, 0.0121], ["N", 0.8399, 0.9992, 0.01], ["N", 0.6712, 0.1673, 0.0118], ["N", 0.8179, 0.4919, 0.0111], ["N", 0.9901, 0.8243, 0.0161], ["N", 0.0003, 0.3361, 0.0115], ["Ga", 0.1653, 0.6639, 0.0529], ["Ga", 0.3344, 0.0013, 0.0562], ["Ga", 0.1657, 0.1678, 0.0554], ["Ga", 0.3337, 0.4998, 0.0526], ["Ga", 0.4995, 0.8287, 0.0533], ["Ga", 0.4994, 0.3334, 0.052], ["Ga", 0.6666, 0.667, 0.052], ["Ga", 0.8341, 0.0001, 0.0514], ["Ga", 0.6712, 0.1711, 0.0529], ["Ga", 0.831, 0.4995, 0.0515], ["Ga", 0.996, 0.8316, 0.0551], ["Ga", 0.0002, 0.3337, 0.0518], ["N", 0.0, 0.5, 0.0664], ["N", 0.1667, 0.8333, 0.0664], ["N", 0.0, 0.0, 0.0664], ["N", 0.1667, 0.3333, 0.0664], ["N", 0.3333, 0.6667, 0.0664], ["N", 0.3333, 0.1667, 0.0664], ["N", 0.5, 0.5, 0.0664], ["N", 0.6667, 0.8333, 0.0664], ["N", 0.5, 0.0, 0.0664], ["N", 0.6667, 0.3333, 0.0664], ["N", 0.8333, 0.6667, 0.0664], ["N", 0.8333, 0.1667, 0.0664], ["Ga", 0.0, 0.5, 0.1065], ["Ga", 0.1667, 0.8333, 0.1065], ["Ga", 0.0, 0.0, 0.1065], ["Ga", 0.1667, 0.3333, 0.1065], ["Ga", 0.3333, 0.6667, 0.1065], ["Ga", 0.3333, 0.1667, 0.1065], ["Ga", 0.5, 0.5, 0.1065], ["Ga", 0.6667, 0.8333, 0.1065], ["Ga", 0.5, 0.0, 0.1065], ["Ga", 0.6667, 0.3333, 0.1065], ["Ga", 0.8333, 0.6667, 0.1065], ["Ga", 0.8333, 0.1667, 0.1065], ["N", 0.1667, 0.6667, 0.1197], ["N", 0.3333, 1.0, 0.1197], ["N", 0.1667, 0.1667, 0.1197], ["N", 0.3333, 0.5, 0.1197], ["N", 0.5, 0.8333, 0.1197], ["N", 0.5, 0.3333, 0.1197], ["N", 0.6667, 0.6667, 0.1197], ["N", 0.8333, 1.0, 0.1197], ["N", 0.6667, 0.1667, 0.1197], ["N", 0.8333, 0.5, 0.1197], ["N", 0.0, 0.8333, 0.1197], ["N", 1.0, 0.3333, 0.1197], ["Ga", 0.1667, 0.6667, 0.1598], ["Ga", 0.3333, 1.0, 0.1598], ["Ga", 0.1667, 0.1667, 0.1598], ["Ga", 0.3333, 0.5, 0.1598], ["Ga", 0.5, 0.8333, 0.1598], ["Ga", 0.5, 0.3333, 0.1598], ["Ga", 0.6667, 0.6667, 0.1598], ["Ga", 0.8333, 1.0, 0.1598], ["Ga", 0.6667, 0.1667, 0.1598], ["Ga", 0.8333, 0.5, 0.1598], ["Ga", 0.0, 0.8333, 0.1598], ["Ga", 1.0, 0.3333, 0.1598], ["N", 0.0, 0.5, 0.1729], ["N", 0.1667, 0.8333, 0.1729], ["N", 0.0, 0.0, 0.1729], ["N", 0.1667, 0.3333, 0.1729], ["N", 0.3333, 0.6667, 0.1729], ["N", 0.3333, 0.1667, 0.1729], ["N", 0.5, 0.5, 0.1729], ["N", 0.6667, 0.8333, 0.1729], ["N", 0.5, 0.0, 0.1729], ["N", 0.6667, 0.3333, 0.1729], ["N", 0.8333, 0.6667, 0.1729], ["N", 0.8333, 0.1667, 0.1729], ["Ga", 0.0, 0.5, 0.2131], ["Ga", 0.1667, 0.8333, 0.2131], ["Ga", 0.0, 0.0, 0.2131], ["Ga", 0.1667, 0.3333, 0.2131], ["Ga", 0.3333, 0.6667, 0.2131], ["Ga", 0.3333, 0.1667, 0.2131], ["Ga", 0.5, 0.5, 0.2131], ["Ga", 0.6667, 0.8333, 0.2131], ["Ga", 0.5, 0.0, 0.2131], ["Ga", 0.6667, 0.3333, 0.2131], ["Ga", 0.8333, 0.6667, 0.2131], ["Ga", 0.8333, 0.1667, 0.2131], ["N", 0.1667, 0.6667, 0.2262], ["N", 0.3333, 1.0, 0.2262], ["N", 0.1667, 0.1667, 0.2262], ["N", 0.3333, 0.5, 0.2262], ["N", 0.5, 0.8333, 0.2262], ["N", 0.5, 0.3333, 0.2262], ["N", 0.6667, 0.6667, 0.2262], ["N", 0.8333, 1.0, 0.2262], ["N", 0.6667, 0.1667, 0.2262], ["N", 0.8333, 0.5, 0.2262], ["N", 0.0, 0.8333, 0.2262], ["N", 1.0, 0.3333, 0.2262], ["H", 0.3333, 1.0, 0.2471], ["H", 0.1667, 0.1667, 0.2471], ["H", 0.3333, 0.5, 0.2471], ["H", 0.5, 0.8333, 0.2471], ["H", 0.6667, 0.6667, 0.2471], ["H", 0.6667, 0.1667, 0.2471], ["H", 0.8333, 0.5, 0.2471], ["H", 0.0, 0.8333, 0.2471], ["H", 1.0, 0.3333, 0.2471], ["O", 0.8464, 0.6644, 0.6158], ["O", 0.4267, 0.8421, 0.9105], ["La", 0.574, 0.8899, 0.8694], ["La", 0.5072, 0.2595, 0.6369], ["O", 0.5458, 0.3727, 0.8141], ["La", 0.4951, 0.481, 0.8664], ["O", 0.8657, 0.7105, 0.9616], ["O", 0.939, 0.9583, 0.6565], ["O", 0.8529, 0.3426, 0.8355], ["O", 0.3475, 0.4995, 0.8359], ["O", 0.7239, 0.2163, 0.7723], ["Sr", 0.183, 0.0138, 0.6468], ["O", 0.1037, 0.8447, 0.769], ["O", 0.6968, 0.0302, 0.8303], ["La", 0.1477, 0.5524, 0.6952], ["O", 0.05, 0.2264, 0.8418], ["O", 0.6931, 0.3494, 0.6713], ["O", 0.7289, 0.3539, 0.6121], ["O", 0.3526, 0.6559, 0.6138], ["O", 0.4169, 0.0389, 0.787], ["Sr", 0.6937, 0.4938, 0.7107], ["La", 0.4735, 0.6651, 0.9319], ["O", 0.9769, 0.5058, 0.9602], ["La", 0.885, 0.9675, 0.8286], ["La", 0.2403, 0.8723, 0.8899], ["O", 0.3725, 0.9126, 0.851], ["O", 0.6495, 0.1173, 0.889], ["O", 0.5078, 0.2384, 0.724], ["La", 0.5859, 0.9642, 0.7787], ["O", 0.0403, 0.451, 0.8929], ["La", 0.0919, 0.3988, 0.9344], ["O", 0.2165, 0.4148, 0.7156], ["O", 0.1991, 0.8376, 0.6176], ["O", 0.8379, 0.9691, 0.8798], ["O", 0.0626, 0.6662, 0.817], ["La", 0.8884, 0.4948, 0.6457], ["La", 0.6002, 0.1246, 0.6969], ["O", 0.2505, 0.26, 0.7643], ["O", 0.836, 0.9974, 0.7824], ["Sr", 0.7949, 0.4982, 0.9291], ["La", 0.2042, 0.9074, 0.8161], ["O", 0.6963, 0.6744, 0.6809], ["La", 0.8832, 0.2303, 0.8747], ["La", 0.024, 0.6069, 0.7708], ["O", 0.6007, 0.2801, 0.9587], ["O", 0.2064, 0.6599, 0.7388], ["La", 0.6835, 0.7059, 0.6361], ["Sr", 0.5502, 0.1733, 0.8442], ["La", 0.1531, 0.1413, 0.8801], ["Sr", 0.101, 0.7611, 0.9508], ["Sr", 0.1392, 0.5166, 0.841], ["Sr", 0.5953, 0.0679, 0.9359], ["La", 0.5616, 0.2911, 0.771], ["La", 0.4202, 0.861, 0.6406], ["La", 0.3125, 0.266, 0.7121], ["O", 0.1892, 0.2921, 0.9651], ["La", 0.8468, 0.7521, 0.8801], ["O", 0.0048, 0.7283, 0.9088], ["La", 0.3062, 0.5169, 0.7584], ["O", 0.9966, 0.1697, 0.5991], ["O", 0.7817, 0.5252, 0.7687], ["O", 0.5099, 0.488, 0.6165], ["O", 0.2954, 0.17, 0.6107], ["O", 0.506, 0.5057, 0.9612], ["O", 0.17, 0.0024, 0.978], ["O", 0.3599, 0.67, 0.6742], ["O", 0.5955, 0.7019, 0.8911], ["O", 0.0268, 0.1956, 0.9114], ["La", 0.6899, 0.6825, 0.7721], ["O", 0.0155, 0.3807, 0.6552], ["O", 0.9631, 0.6275, 0.6887], ["O", 0.0817, 0.9155, 0.8612], ["O", 0.7724, 0.729, 0.8322], ["O", 0.8229, 0.8145, 0.7348], ["O", 0.274, 0.0681, 0.9138], ["O", 0.5081, 0.7272, 0.7726], ["O", 0.6459, 0.8568, 0.9595], ["O", 0.3522, 0.4107, 0.9087], ["Sr", 0.7983, 0.5236, 0.8275], ["O", 0.1076, 0.4481, 0.7883], ["La", 0.8566, 0.0966, 0.6437], ["La", 0.2793, 0.2905, 0.8132], ["O", 0.1442, 0.0187, 0.7156], ["O", 0.7008, 0.8986, 0.6122], ["O", 0.7138, 0.5055, 0.8793], ["La", 0.9006, 0.2449, 0.799], ["La", 0.936, 0.8271, 0.6956], ["La", 0.3668, 0.2759, 0.9412], ["O", 0.5235, 0.5126, 0.7421], ["O", 0.841, 0.1704, 0.9581], ["O", 0.4081, 0.0363, 0.6688], ["O", 0.5173, 0.0564, 0.6124], ["La", 0.042, 0.018, 0.7602], ["O", 0.1053, 0.0475, 0.8065], ["Sr", 0.5667, 0.7739, 0.7068], ["O", 0.3531, 0.2277, 0.8549], ["Sr", 0.8813, 0.9935, 0.9369], ["Sr", 0.2992, 0.9253, 0.7373], ["Sr", 0.2884, 0.4489, 0.6426], ["O", 0.2866, 0.6427, 0.9611], ["O", 0.5337, 0.9562, 0.7308], ["O", 0.3396, 0.2827, 0.6658], ["O", 0.6584, 0.9772, 0.67]]}, "definitions": "The barrier for holes is the channel's valence edge less the insulator's, and that for electrons is the insulator's conduction edge less the channel's. By our own rule, the glass's valence edge passes over one filled level for every 20 anions, which in oxides usually puts it 0.2 to 0.7 eV under the highest, and with nitrogen can put it further. Its conduction edge passes over up to as many empty levels that are spread over fewer than ten atoms.", "notes_on_the_results": {"caveats": ["Half or more of this design's stacks partly crystallised, so its mean barriers aren't those of a wholly amorphous insulator."]}, "run_times": ["r²SCAN and HSE06 on the channel's crystal (4 atoms): 11 s on 16 vCPUs (Intel Xeon).", "melt, quench and vibrations of the glass with PET-MAD, 6 runs (94 atoms): 1,243 to 1,308 s each on 4 vCPUs (AMD EPYC).", "r²SCAN relaxation of the glass in the DFT code, 6 runs (94 atoms): 327 to 1,416 s each on 16 vCPUs (Intel Xeon).", "levels of the glass in the DFT code, once with HSE06 and twice with dielectric-dependent PBE0, 6 runs (94 atoms): 475 to 871 s each on 16 vCPUs (Intel Xeon).", "melt and quench of the insulator on the channel with PET-MAD, 10 runs (271 atoms): 1,088 to 3,367 s each on 16 vCPUs (AMD EPYC).", "r²SCAN relaxation of the stack in the DFT code, 10 runs (361 atoms): 724 to 1,873 s each on 16 vCPUs (Intel Xeon)."]}